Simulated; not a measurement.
{"formula": "ReH2Br6", "space_group": "P2_1/c", "property": "orbital make-up of the electronic states", "method": {"name": "r²SCAN+rVV10, with Löwdin's projections of the states", "program": "our DFT code", "known_error": "In our tests on 61 crystals, our DFT code and VASP agreed within 0.05 eV on a centre and 1 point on a share nine times in ten, but another choice of orbitals often changes a share by 10 to 60% of itself, and typically moves a centre by 0.1 eV, or by 0.3 for an early metal's d and 0.7 for a metal's p."}, "notes": ["Our DFT code projects the states on free atoms' orbitals, made orthogonal by Löwdin's method, and our own script averages over energy, so counts and shares are approximate.", "A shell's centre is the mean energy of the middle 80% of its filled states, over all its element's atoms, and its marks are the means around their 10% and 90% points. Its count includes its share of the bonds, so a formally empty shell has one too.", "Energies are from the valence-band top, and states are counted down to −12 eV, or −17 for Br 4p. A shell may have gaps between its marks, so its centre is a mean and needn't be a level. Weight in a distant band can pull a mark far out, and the centre too.", "The shares of the highest filled and the lowest empty state are means over any states that are degenerate with them. Those within 0.3 eV can differ, since a flatter band nearby can outweigh that state.", "The rest of the states lies in shells that aren't named, such as most elements' outer s, or in no orbital, as between the atoms. Most metals' empty p shells aren't projected on, so their neighbours' counts and shares take in part of that weight.", "These states are calculated without spin–orbit coupling, which would split Br 4p and Re 5d.", "The remaining notes are on the crystal's structure and ground state.", "Without a U, the gap in r²SCAN+rVV10 of a compound with moments on an open d shell can be several times too narrow.", "With spin–orbit coupling a gap in r²SCAN+rVV10 is usually too narrow, so it needn't be nearer the real one than the gap without.", "The magnetic orders were compared without spin–orbit coupling, which is strong on Re, and can change which is lowest.", "r²SCAN+rVV10 can choose the wrong magnetic order, or give one to a crystal that really has none."], "structure": {"cell": {"a": 5.832, "b": 6.59, "c": 12.665, "beta": 115.61}, "sites": [["Re", "2a", 0, 0, 0], ["H", "4e", 0.4311, 0.2247, 0.9218], ["Br", "4e", 0.0622, 0.6621, 0.3395], ["Br", "4e", 0.2551, 0.1918, 0.4945], ["Br", "4e", 0.4012, 0.6641, 0.6532]], "relaxed_in": "r²SCAN+rVV10", "starting_structure": "a calculated one from the Alexandria database"}, "values": {"filled_shells": {"Re 5d": {"electrons_per_atom": 5.2, "centre_eV": -2.86, "lower_mark_eV": -4.6, "upper_mark_eV": -0.2}, "H 1s": {"electrons_per_atom": 0.6, "centre_eV": -6.25, "lower_mark_eV": -6.7, "upper_mark_eV": -3.9}, "Br 4p": {"electrons_per_atom": 5.2, "centre_eV": -2.64, "lower_mark_eV": -5.3, "upper_mark_eV": -0.9}}, "shares_within_0.3_eV_of_the_valence_band_top_percent": {"Br 4p": 58, "Re 5d": 41, "the rest": 1}, "shares_within_0.3_eV_of_the_conduction_band_bottom_percent": {"Re 5d": 73, "Br 4p": 24, "H 1s": 1, "the rest": 2}, "shares_of_the_highest_filled_state_percent": {"Br 4p": 60, "Re 5d": 39, "the rest": 1}, "shares_of_the_lowest_empty_state_percent": {"Re 5d": 77, "Br 4p": 20, "H 1s": 1, "the rest": 2}}, "ground_state": {"method": "r²SCAN+rVV10", "program": "our DFT code", "energy_above_hull_meV_per_atom": 21, "magnetic_order": "antiferromagnetic"}, "run_times": {"this_property": ["Our DFT code, r²SCAN+rVV10 single point with density of states (36 atoms, 36 k-points, 270-point k-mesh for the density of states, spin-polarised): 1.9 min on 16 vCPUs (Intel Xeon)."]}}